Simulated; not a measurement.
{"material": "amorphous La₅₀Hf₄₀Pb₁₀ oxide", "nominal_atomic_percent": {"Hf": 15.09, "La": 18.87, "O": 62.26, "Pb": 3.77}, "how_its_cells_were_made": "The learned potential PET-MAD-S 1.6 cooled 6 melts of about 99 atoms (starting temperature 4300 to 4500 K) at 94 to 99 K/ps, with its pressure corrected to DFT's, to 45% of their starting temperature, and then to 300 K in a few ps. VASP, in r²SCAN+rVV10 without spin, then relaxed each glass's atoms and volume at 0 K. Springs kept the hot anions from pairing. So fast a quench leaves more disorder than a real glass has, and the composition may really crystallise or unmix.", "cell": "Number 6 of 6. One cell's values scatter about the glass's.", "atoms_in_the_cell": {"Hf": 15, "La": 18, "O": 61, "Pb": 4}, "structure": {"method": "A learned potential's quench, last relaxed in r²SCAN+rVV10 by our DFT code.", "cubic_cell_side_angstrom": 11.517, "positions_angstrom": {"Hf": [[10.95, 6.42, 3.56], [10.53, 4.83, 8.7], [9.5, 0.88, 2.41], [7.38, 7.39, 1.71], [6.03, 0.24, 6.91], [8.83, 10.2, 10.73], [8.59, 4.74, 3.07], [1.06, 10.22, 10.49], [6.67, 2.13, 3.48], [6.68, 10.99, 1.62], [4.23, 7.31, 1.41], [0.41, 0.49, 5.18], [3.56, 10.68, 1.79], [4.87, 6.97, 7.2], [7.54, 9.04, 7.61]], "La": [[4.61, 5.13, 4.27], [3.62, 1.35, 4.76], [5.1, 9.19, 10.11], [4.71, 3.23, 0.88], [1.52, 5.27, 1.33], [8.87, 9.6, 4.42], [11.12, 1.31, 8.64], [9.66, 3.85, 0.2], [3.24, 1.34, 9.95], [1.02, 3.89, 5.62], [1.01, 9.29, 3.21], [11.1, 8.62, 7.47], [2.73, 10.42, 7.35], [2.1, 6.44, 9.32], [5.17, 9.0, 4.36], [10.57, 7.43, 11.28], [1.28, 1.38, 1.51], [4.93, 3.49, 7.67]], "O": [[5.89, 5.26, 6.49], [0.75, 8.29, 9.79], [3.28, 8.65, 2.71], [9.2, 5.83, 10.08], [7.82, 0.34, 3.48], [10.91, 8.16, 4.5], [7.09, 1.86, 7.82], [0.35, 3.53, 7.87], [3.35, 3.63, 5.71], [3.82, 5.4, 1.98], [7.22, 9.26, 2.74], [3.07, 10.48, 9.85], [6.43, 7.56, 8.71], [3.97, 7.14, 5.43], [1.68, 10.35, 0.97], [5.99, 1.65, 5.36], [2.31, 11.39, 3.35], [3.72, 0.84, 0.71], [8.75, 6.89, 3.17], [1.19, 5.53, 3.87], [6.47, 1.55, 1.5], [8.43, 8.33, 0.3], [9.95, 4.91, 4.61], [10.5, 5.03, 1.97], [8.99, 4.56, 7.42], [6.82, 10.74, 11.08], [1.02, 0.81, 10.55], [10.74, 11.21, 3.49], [4.79, 3.01, 10.07], [3.6, 8.24, 8.21], [6.91, 4.17, 4.01], [9.02, 9.02, 9.05], [9.07, 8.37, 6.44], [0.06, 6.36, 7.83], [9.15, 0.28, 9.56], [4.53, 10.76, 5.85], [4.32, 1.06, 7.81], [5.69, 7.07, 2.9], [10.42, 1.12, 6.28], [0.54, 10.6, 8.49], [0.94, 10.08, 5.67], [7.76, 5.3, 1.26], [0.21, 5.23, 10.61], [2.36, 3.22, 0.68], [0.92, 2.13, 4.05], [8.74, 11.17, 1.13], [4.98, 9.5, 0.96], [1.8, 1.05, 6.47], [6.36, 8.11, 6.19], [7.57, 10.59, 6.18], [6.18, 10.38, 8.41], [4.73, 2.8, 3.21], [8.65, 2.74, 2.73], [0.2, 7.41, 1.91], [5.87, 7.13, 0.17], [10.72, 9.87, 11.28], [3.94, 5.49, 8.3], [2.82, 6.97, 0.02], [9.78, 3.05, 9.61], [10.62, 1.89, 1.11], [5.1, 11.22, 3.03]], "Pb": [[8.08, 6.07, 5.98], [6.95, 5.79, 10.05], [7.6, 1.75, 9.97], [8.59, 2.63, 6.22]]}}, "density": {"method": "The volume that VASP's r²SCAN+rVV10 gave after the learned potential's quench.", "known_error": "It was 4% from the measured density (root mean square) in 45 oxide glasses and dense films.", "g_per_cm3": 7.59}, "thermal_conductivity": {"method": "Calculated by the harmonic theory of Allen and Feldman, in r²SCAN+rVV10 without spin, by our plane-wave PAW DFT code. That relaxed the cell's atoms again at its volume, to 0.003 eV/Å, and found its force constants by perturbation theory, at 500 eV and Γ. They were interpolated to 4×4×4 wavevectors, with the long-ranged forces of the Born charges. A mode's diffusivity sums its couplings to the others by the heat flux, and we gave that sum's delta function a Gaussian's standard deviation of 0.9 meV, which is four spacings of the lower half of the modes. The modes have Bose–Einstein statistics, and the structure is frozen at every temperature. Anharmonicity, the long free paths of sound waves, any electrons' heat and a film's interfaces are left out.", "known_error": "It usually reads low, and it failed its check on films. For about 55 bulk oxide glasses at room temperature, it gave a median 0.8 of the measured value, and 0.65 to 1.1 for eight in ten. About a quarter of those were measured as diffusivities, which we multiplied by our own heat capacities. For 19 oxide and nitride films the median was 0.8 too, but that range was 0.5 to 1.6, and it predicted the changes between one laboratory's films no better than assuming none. In–Zn and In–Ga–Zn oxides read 0.45 to 0.75, and no oxide of Hf or Zr could be checked. Other temperatures are nearly unchecked, and the cold values can be much lower still, as Si₃N₄'s was at 100 K.", "at_300_k_w_per_m_k": 0.675, "along_x_y_and_z_at_300_k_w_per_m_k": [0.689, 0.68, 0.656], "by_temperature_w_per_m_k": {"100 K": 0.374, "150 K": 0.495, "200 K": 0.579, "250 K": 0.636, "300 K": 0.675, "400 K": 0.721, "500 K": 0.746, "600 K": 0.76}}, "dielectric_response": {"method": "Perturbation theory in r²SCAN+rVV10 by our DFT code, on a shifted 2×2×2 mesh, with the ions' part from the harmonic modes at Γ. One soft mode can dominate that part in a cell.", "known_error": "These weren't themselves checked against measurements. In 356 oxide cells both constants were a median 2% above those of a method in VASP, whose static constant erred by about 25% against measured oxides. That one was 1.6 to 1.8 times too high for five of nine films with much La or Zr, and only 0.4 to 0.6 of the four highest measured constants, those of Nb₂O₅, SrTa₂O₆, LaLuO₃ and a bismuth borate.", "electronic_dielectric_constant": 4.34, "static_dielectric_constant": 22.2, "mean_born_charges_e": {"Hf": 4.8, "La": 4.19, "O": -2.61, "Pb": 2.9}}, "run_times": ["r²SCAN+rVV10 relaxation, perturbation theory with a field and Allen–Feldman sums in our DFT code (98 atoms): 556 s on 16 vCPUs (AMD EPYC)."]}